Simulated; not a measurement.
{"formula": "PdInSn", "space_group": "F-43m", "property": "relaxed structure and formation energy", "method": {"name": "r²SCAN", "program": "dft", "known_error": "On alloys and other crystals with few anions or none in our tests, it missed measured formation enthalpies by 0.05 eV per atom and volumes by 1.5% on average. Its competing phases and elements may have used one too. Put on one zero, their energies agreed within 0.13 meV per atom in nine of ten, but about one magnetic run in fifty ended in another state."}, "notes": ["A learned potential took the relaxation's first steps, and DFT finished it. No distortion of lower symmetry was looked for, except any that an order of spins or orbitals brings, so the crystal may be unstable against one.", "The values with spin–orbit coupling rest on a further run, with no atom moved. All the others leave it out.", "The hull is built from a list of measured and predicted phases of these elements, in the same method. Most of those were relaxed by a learned potential and then loosely by DFT, which in a few left the potential's cell as it was.", "In our tests the cohesive energies of 22 transition metals missed by 0.4 eV per atom on average, and a compound carries its elements' errors in proportion.", "The states at the Fermi level are averaged over about 0.1 eV.", "The formation energy is relative to fcc Pd (ferromagnetic in r²SCAN, unlike the real metal; the moments lower that metal by about 10 meV per Pd atom), tetragonal In and grey Sn.", "Our list of phases has no other structure of this formula, so none was compared.", "r²SCAN puts grey tin, the reference for Sn, about 0.1 eV per atom too far below white tin, the metal (against the real difference in Mehl et al., arXiv:2010.07168). So a metal's formation energy can be about 0.1 eV too high for each Sn atom, as our fit to measured intermetallics also finds, with a wide scatter. That changes its energy above the hull only where elemental Sn is a competing phase."], "structure": {"cell": {"a": 6.424}, "sites": [["Pd", "4a", 0, 0, 0], ["In", "4c", 0.25, 0.25, 0.25], ["Sn", "4d", 0.75, 0.75, 0.75]], "relaxed_in": "r²SCAN", "before_relaxation": {"source": "a calculated one from the Alexandria database", "space_group": "F-43m", "cell": {"a": 6.496}, "sites": [["Pd", "4a", 0, 0, 0], ["In", "4c", 0.25, 0.25, 0.25], ["Sn", "4d", 0.75, 0.75, 0.75]]}}, "values": {"formation_energy_eV_per_atom": -0.438, "energy_above_hull_meV_per_atom": 0, "cohesive_energy_eV_per_atom": 3.69, "band_gap_eV": 0.0, "states_at_fermi_level_per_eV_per_atom": 0.33, "unenhanced_sommerfeld_coefficient_mJ_per_K2_per_mol_of_atoms": 0.77, "density_g_per_cm3": 8.52, "volume_Å3_per_atom": 22.1, "magnetic_order": "none", "formation_energy_with_spin_orbit_eV_per_atom": -0.435, "band_gap_with_spin_orbit_eV": 0.0, "states_at_fermi_level_with_spin_orbit_per_eV_per_atom": 0.33, "dimensions_of_bonding": 3, "is_polar": false, "nearest_neighbours_Å": {"Pd–In": 2.78, "Pd–Sn": 2.78}, "neighbours": {"Pd": "4 Sn at 2.78 Å and 4 In at 2.78 Å", "In": "4 Pd at 2.78 Å and 6 Sn at 3.21 Å", "Sn": "4 Pd at 2.78 Å and 6 In at 3.21 Å"}, "lowest_mixture_of_other_formulas": [{"formula": "Pd2In3", "space_group": "P-3m1", "share_of_atoms": 0.556, "formation_energy_eV_per_atom": -0.556, "structure_is_from": "the Materials Project"}, {"formula": "PdSn2", "space_group": "Fm-3m", "share_of_atoms": 0.333, "formation_energy_eV_per_atom": -0.338, "structure_is_by_analogy": true}, {"formula": "Sn", "share_of_atoms": 0.111}], "energy_above_that_mixture_meV_per_atom": -17}, "notes_on_the_results": {"notes": ["The PdSn₂ in the mixture lies 7 meV per atom below a measured form, which is in space group I4_1/acd (COD 1536200).", "The relaxed crystal is itself among the listed phases, one from Alexandria.", "No lower state came from starting with parallel spins."]}, "run_times": {"relaxation_and_ground_state": ["The learned potential PET-MAD, first guess at the structure, which DFT may not use (3 atoms): 12 s on 4 vCPUs (AMD EPYC).", "r²SCAN single point, 4 runs (3 atoms): from 5 s (5×5×5 k-mesh, spin-polarised) to 7 s (8×8×8 k-mesh, spin-polarised, light settings) on 4 vCPUs (AMD EPYC), summing to 24 s.", "r²SCAN relaxation, 2 runs (3 atoms, 4 steps): 7 s (8×8×8 k-mesh) and 15 s (15×15×15 k-mesh) on 4 vCPUs (AMD EPYC).", "r²SCAN single point with band energies (3 atoms, 9×9×9 k-mesh, bands at 132 k-points): 10 s on 4 vCPUs (AMD EPYC).", "r²SCAN single point with density of states (3 atoms, 13×13×13 k-mesh): 11 s on 4 vCPUs (AMD EPYC).", "r²SCAN+SOC single point with density of states (3 atoms, 13×13×13 k-mesh): 12 s on 16 vCPUs (AMD EPYC).", "Together these used 8.5 vCPU-minutes."]}}